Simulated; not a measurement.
{"material": "PbZrO₃/SrHf₀.₅Sn₀.₅O₃ on SrZrO₃(001)", "family": "junctions of perovskite oxides", "design": {"substrate": "SrZrO3", "face": "001", "first": "PbZrO3", "second": "SrHf0.5Sn0.5O3"}, "junction": "PbZrO₃/SrHf₀.₅Sn₀.₅O₃ on SrZrO₃(001)", "structure": "perovskite", "substrate": "SrZrO₃", "face": "(001)", "method": {"program": "dft", "version": "0.2.0 for most permittivities and relaxations of superlattices", "settings": "PAW at 520 eV. Each layer is relaxed in r²SCAN as a strained bulk crystal. Its band edges are those of a dielectric-dependent hybrid, which is PBE0 with its share of exact exchange set once to the inverse of the layer's electronic permittivity in r²SCAN. r²SCAN adds the shifts from a finer k-mesh and from spin–orbit coupling. The potentials at the atoms of an r²SCAN superlattice line up the two layers, whose middles are held while the interfaces relax, and the barriers are the mean of its two interfaces'."}, "check_against_measurements": {"summary": "The barrier for holes was compared with five measured junctions (Schafranek et al., 2011; Treske et al., 2015; Baniecki et al., 2017; Kim et al., 2019; Hoffmann et al., 2026), which are too few for a verdict. Two of the five are photoemission values that their authors think 0.3 and 0.4 eV too small, and two more junctions were left out since laboratories disagree. Its mean error was 0.58 eV in a value, more than the measured values' mean size of 0.34 eV, and 0.43 eV in a change between two junctions, which beats predicting no change (0.73 eV) only through one of the five. Two barriers calculated as 1.1 eV were measured as 0.16 and 0.30 eV, and one calculated as −0.54 eV as 0.15 eV. HSE06, which hadn't been chosen beforehand, did better on the same five, with 0.37 eV in a value and 0.16 eV in a change. The barrier for electrons did worse than predicting no change, with a mean error of 1.2 eV on six junctions, whose values were derived from valence offsets and gaps, or from tunnelling fits that their authors call underestimates (Kim et al., 2017 and 2019; Cho et al., 2021). Alloys and the gaps are unchecked.", "properties": {"barrier for holes": {"bar": "missed, with too few cases, an error in a change of 0.43 eV, against a bar of 0.35 and 0.73 for predicting no change, and an error in a value of 0.58 eV, against a bar of 0.17", "least_change_taken_as_resolved": "0.75 eV"}}, "failed": {"barrier for electrons": "an error in a change of 0.83 eV, against a bar of 0.13 and 0.27 for predicting no change"}}, "warnings": "An alloy is one small ordered cell, the interfaces are undoped, and the atoms don't vibrate. Whether a layer could be grown, or would relax its strain, separate or take another structure, is untested. Each bulk layer keeps a centre of inversion, so a ferroelectric is calculated unpolarised. The superlattice's free planes can polarise. In five junctions with a titanate, barring their moves in the plane changed the r²SCAN line-up by up to 0.05 eV. Relaxed in the DFT code's r²SCAN, eleven alloys' lattice constants lay from 0.1% below to 0.8% above the interpolated ones, so an alloy's strains can be out by that much. Two B cations in equal amounts are in rock-salt order, whose gap may be far from a random alloy's. The layers share an AO plane at one interface and a BO₂ plane at the other, and the barriers are the mean of the two. Those planes leave no charge even where the cations' valences differ, so any electron gas is left out.", "definitions": "The barrier for electrons is the second layer's conduction edge less the first's, and that for holes is the first's valence edge less the second's. Of the four methods, the last is the result, and the only one that the check against measurements speaks of. The substrate only sets the lattice in the plane. Strain is positive under tension, against a lattice that in an alloy is interpolated linearly between calculated ones.", "barriers_from_the_first_layer_into_the_second_eV": {"r²SCAN": {"electrons": 0.867, "holes": 0.699}, "HSE06": {"electrons": 0.919, "holes": 1.019}, "dielectric-dependent hybrid": {"electrons": 1.157, "holes": 1.436}, "that hybrid with spin–orbit coupling": {"electrons": 1.541, "holes": 1.429}}, "calculated_alignment": "straddling (type I)", "layers": [{"material": "PbZrO₃", "is_an_ordered_model_of_an_alloy": false, "strains_along_the_cell_vectors_in_the_plane_percent": [-0.58, -0.58], "principal_strains_in_the_plane_percent": [-0.58, -0.58], "strain_along_the_growth_percent": 0.5, "mean_bonds_A": {"Zr–O": 2.104}, "mean_B_O_B_angles_degrees": {"in the plane": 156.5, "across the plane": 158.4}, "electronic_permittivity_r2scan": 5.93, "share_of_exact_exchange": 0.169, "orbitals_of_the_edges_r2scan": {"valence": {"O 2p": 0.764, "Pb 6s": 0.228}, "conduction": {"O 2s": 0.106, "O 2p": 0.042, "Zr 4s": 0.008, "Zr 5s": 0.011, "Zr 4d": 0.36, "Pb 6p": 0.474}}, "gap_eV": {"r²SCAN": 3.265, "HSE06": 3.854, "dielectric-dependent hybrid": 3.978, "that hybrid with spin–orbit coupling": 3.606}, "structure_before_relaxing_A": {"symbols": ["O", "O", "O", "O", "O", "O", "O", "O", "O", "O", "O", "O", "Zr", "Zr", "Zr", "Zr", "Pb", "Pb", "Pb", "Pb"], "cell": [[5.812, 0.0, 0.0], [0.0, 5.812, 0.0], [0.0, 0.0, 8.295983]], "positions": [[1.3077, 1.5983, -0.207412], [4.2137, 1.3077, 0.207412], [1.5983, 4.5043, -0.207412], [4.5043, 4.2137, 0.207412], [0.290583, 0.0, 2.073996], [2.615417, 2.906, 2.073996], [1.3077, 1.5983, 4.355404], [4.2137, 1.3077, 3.94058], [1.5983, 4.5043, 4.355404], [4.5043, 4.2137, 3.94058], [-0.290583, 0.0, 6.221987], [3.196583, 2.906, 6.221987], [0.0, 0.0, 0.0], [2.906, 2.906, 0.0], [0.0, 0.0, 4.147992], [2.906, 2.906, 4.147992], [2.906, 0.0, 2.073996], [0.0, 2.906, 2.073996], [2.906, 0.0, 6.221987], [0.0, 2.906, 6.221987]]}, "structure_after_relaxing_A": {"symbols": ["O", "O", "O", "O", "O", "O", "O", "O", "O", "O", "O", "O", "Zr", "Zr", "Zr", "Zr", "Pb", "Pb", "Pb", "Pb"], "cell": [[5.812, 0.0, 0.0], [0.0, 5.812, 0.0], [0.0, 0.0, 8.308534]], "positions": [[1.228185, 1.675968, 8.020497], [4.134185, 1.230032, 0.288037], [1.677815, 4.581968, 8.020497], [4.583815, 4.136032, 0.288037], [0.392019, 0.052342, 2.077133], [2.513981, 2.958342, 2.077133], [1.228185, 1.675968, 4.442304], [4.134185, 1.230032, 3.86623], [1.677815, 4.581968, 4.442304], [4.583815, 4.136032, 3.86623], [5.419981, -0.052342, 6.2314], [3.298019, 2.853658, 6.2314], [0.0, -0.0, 0.0], [2.906, 2.906, 0.0], [0.0, -0.0, 4.154267], [2.906, 2.906, 4.154267], [2.92498, -0.089676, 2.077133], [-0.01898, 2.816324, 2.077133], [2.88702, 0.089676, 6.2314], [0.01898, 2.995676, 6.2314]]}}, {"material": "SrHf₀.₅Sn₀.₅O₃", "is_an_ordered_model_of_an_alloy": true, "strains_along_the_cell_vectors_in_the_plane_percent": [1.06, 1.06], "principal_strains_in_the_plane_percent": [1.06, 1.06], "strain_along_the_growth_percent": -0.78, "mean_bonds_A": {"Hf–O": 2.081, "Sn–O": 2.07}, "mean_B_O_B_angles_degrees": {"in the plane": 160.5, "across the plane": 157.5}, "electronic_permittivity_r2scan": 3.94, "share_of_exact_exchange": 0.254, "orbitals_of_the_edges_r2scan": {"valence": {"O 2p": 0.993}, "conduction": {"O 2s": 0.283, "O 2p": 0.121, "Hf 5s": 0.006, "Hf 6s": 0.103, "Sn 5s": 0.216, "Sr 4s": 0.014, "Sr 5s": 0.256}}, "gap_eV": {"r²SCAN": 4.831, "HSE06": 5.791, "dielectric-dependent hybrid": 6.571, "that hybrid with spin–orbit coupling": 6.576}, "structure_before_relaxing_A": {"symbols": ["O", "O", "O", "O", "O", "O", "O", "O", "O", "O", "O", "O", "Hf", "Sn", "Sn", "Hf", "Sr", "Sr", "Sr", "Sr"], "cell": [[5.812, 0.0, 0.0], [0.0, 5.812, 0.0], [0.0, 0.0, 8.08267]], "positions": [[1.3077, 1.5983, -0.202045], [4.2137, 1.3077, 0.202045], [1.5983, 4.5043, -0.202045], [4.5043, 4.2137, 0.202045], [0.290631, 0.0, 2.020667], [2.615369, 2.906, 2.020667], [1.3077, 1.5983, 4.24338], [4.2137, 1.3077, 3.839289], [1.5983, 4.5043, 4.24338], [4.5043, 4.2137, 3.839289], [-0.290631, 0.0, 6.062002], [3.196631, 2.906, 6.062002], [0.0, 0.0, 0.0], [2.906, 2.906, 0.0], [0.0, 0.0, 4.041335], [2.906, 2.906, 4.041335], [2.906, 0.0, 2.020667], [0.0, 2.906, 2.020667], [2.906, 0.0, 6.062002], [0.0, 2.906, 6.062002]]}, "structure_after_relaxing_A": {"symbols": ["O", "O", "O", "O", "O", "O", "O", "O", "O", "O", "O", "O", "Hf", "Sn", "Sn", "Hf", "Sr", "Sr", "Sr", "Sr"], "cell": [[5.812, 0.0, 0.0], [0.0, 5.812, 0.0], [-0.004129, 0.0, 8.070661]], "positions": [[1.305758, 1.602019, 7.784127], [4.207881, 1.307829, 0.283341], [1.599991, 4.504171, 7.787321], [4.502113, 4.209981, 0.286534], [0.393977, 0.072925, 2.02687], [2.509959, 2.978925, 2.008461], [1.299816, 1.598171, 4.318671], [4.213822, 1.303981, 3.748797], [1.594049, 4.508019, 4.321865], [4.508055, 4.213829, 3.75199], [5.413894, -0.072925, 6.043791], [3.297913, 2.833075, 6.0622], [0.0, 0.0, 0.0], [2.906, 2.906, -0.0], [-0.002064, 0.0, 4.035331], [2.903936, 2.906, 4.035331], [2.934687, -0.129683, 2.014448], [-0.030752, 2.776317, 2.020883], [2.873184, 0.129683, 6.056214], [0.026623, 3.035683, 6.049778]]}}], "superlattice": {"thicknesses_A": {"PbZrO₃": 22.8, "SrHf₀.₅Sn₀.₅O₃": 26.2}, "atoms_held": [1, 3, 6, 8, 11, 14, 17, 20, 23, 26, 29, 31, 34, 36, 39, 42, 45, 48, 51, 53, 56, 59, 63, 66, 70, 73, 76, 79, 82, 85, 89, 92, 95, 98, 102, 105, 108, 111, 115, 118], "structure_before_relaxing_A": {"symbols": ["O", "O", "O", "O", "O", "O", "O", "O", "O", "O", "O", "O", "O", "O", "O", "O", "O", "O", "O", "O", "O", "O", "O", "O", "O", "O", "O", "O", "O", "O", "O", "O", "O", "Zr", "Zr", "Zr", "Zr", "Zr", "Zr", "Zr", "Zr", "Zr", "Zr", "Zr", "Pb", "Pb", "Pb", "Pb", "Pb", "Pb", "Pb", "Pb", "Pb", "Pb", "Pb", "O", "O", "O", "O", "O", "O", "O", "O", "O", "O", "O", "O", "O", "O", "O", "O", "O", "O", "O", "O", "O", "O", "O", "O", "O", "O", "O", "O", "O", "O", "O", "O", "O", "O", "O", "O", "O", "O", "O", "Hf", "Hf", "Hf", "Sn", "Sn", "Sn", "Sn", "Sn", "Sn", "Sn", "Hf", "Hf", "Hf", "Sr", "Sr", "Sr", "Sr", "Sr", "Sr", "Sr", "Sr", "Sr", "Sr", "Sr", "Sr", "Sr"], "cell": [[5.812, 0.0, 0.0], [0.0, 5.812, 0.0], [-0.013419, 0.0, 49.078117]], "positions": [[1.214766, 1.675968, 48.79008], [1.228185, 1.675968, 8.020497], [1.228185, 1.675968, 16.329031], [4.134185, 1.230032, 8.596571], [4.134185, 1.230032, 16.905105], [1.664396, 4.581968, 48.79008], [1.677815, 4.581968, 8.020497], [1.677815, 4.581968, 16.329031], [4.583815, 4.136032, 8.596571], [4.583815, 4.136032, 16.905105], [0.392019, 0.052342, 2.077133], [0.392019, 0.052342, 10.385667], [0.392019, 0.052342, 18.694201], [2.513981, 2.958342, 2.077133], [2.513981, 2.958342, 10.385667], [2.513981, 2.958342, 18.694201], [1.228185, 1.675968, 4.442304], [1.228185, 1.675968, 12.750838], [1.228185, 1.675968, 21.059372], [4.134185, 1.230032, 3.86623], [4.134185, 1.230032, 12.174764], [4.134185, 1.230032, 20.483298], [1.677815, 4.581968, 4.442304], [1.677815, 4.581968, 12.750838], [1.677815, 4.581968, 21.059372], [4.583815, 4.136032, 3.86623], [4.583815, 4.136032, 12.174764], [4.583815, 4.136032, 20.483298], [5.419981, 5.759658, 6.2314], [5.419981, 5.759658, 14.539934], [3.298019, 2.853658, 6.2314], [3.298019, 2.853658, 14.539934], [3.298019, 2.853658, 22.848468], [0.0, 0.0, 0.0], [0.0, 0.0, 8.308534], [0.0, 0.0, 16.617068], [2.906, 2.906, 8.308534], [2.906, 2.906, 16.617068], [0.0, 0.0, 4.154267], [0.0, 0.0, 12.462801], [0.0, 0.0, 20.771335], [2.906, 2.906, 4.154267], [2.906, 2.906, 12.462801], [2.906, 2.906, 20.771335], [2.92498, 5.722324, 2.077133], [2.92498, 5.722324, 10.385667], [2.92498, 5.722324, 18.694201], [5.79302, 2.816324, 2.077133], [5.79302, 2.816324, 10.385667], [5.79302, 2.816324, 18.694201], [2.88702, 0.089676, 6.2314], [2.88702, 0.089676, 14.539934], [0.01898, 2.995676, 6.2314], [0.01898, 2.995676, 14.539934], [0.01898, 2.995676, 22.848468], [1.308855, 1.602019, 24.5796], [1.304726, 1.602019, 32.650261], [1.300597, 1.602019, 40.720922], [4.206849, 1.307829, 25.149475], [4.20272, 1.307829, 33.220136], [4.198591, 1.307829, 41.290797], [4.207881, 1.307829, 0.283341], [1.603088, 4.504171, 24.582794], [1.598959, 4.504171, 32.653455], [1.59483, 4.504171, 40.724116], [4.501081, 4.209981, 25.152668], [4.496952, 4.209981, 33.223329], [4.492823, 4.209981, 41.29399], [4.502113, 4.209981, 0.286534], [0.392945, 0.072925, 26.893004], [0.388816, 0.072925, 34.963665], [0.384687, 0.072925, 43.034326], [2.508927, 2.978925, 26.874595], [2.504798, 2.978925, 34.945256], [2.500669, 2.978925, 43.015917], [1.298784, 1.598171, 29.184805], [1.294655, 1.598171, 37.255466], [1.290526, 1.598171, 45.326127], [4.21279, 1.303981, 28.614931], [4.208661, 1.303981, 36.685592], [4.204532, 1.303981, 44.756253], [1.593017, 4.508019, 29.187999], [1.588888, 4.508019, 37.25866], [1.584759, 4.508019, 45.329321], [4.507023, 4.213829, 28.618124], [4.502894, 4.213829, 36.688785], [4.498765, 4.213829, 44.759446], [5.416991, 5.739075, 22.839264], [5.412862, 5.739075, 30.909925], [5.408733, 5.739075, 38.980586], [5.404604, 5.739075, 47.051247], [3.296881, 2.833075, 30.928334], [3.292752, 2.833075, 38.998995], [3.288623, 2.833075, 47.069656], [-0.001032, 0.0, 24.866134], [-0.005161, 0.0, 32.936795], [-0.00929, 0.0, 41.007456], [2.904968, 2.906, 24.866134], [2.900839, 2.906, 32.936795], [2.89671, 2.906, 41.007456], [2.906, 2.906, -0.0], [-0.003096, 0.0, 28.901465], [-0.007225, 0.0, 36.972126], [-0.011354, 0.0, 45.042787], [2.902904, 2.906, 28.901465], [2.898775, 2.906, 36.972126], [2.894646, 2.906, 45.042787], [2.933655, 5.682317, 26.880582], [2.929526, 5.682317, 34.951243], [2.925397, 5.682317, 43.021904], [5.780216, 2.776317, 26.887017], [5.776087, 2.776317, 34.957678], [5.771958, 2.776317, 43.028339], [2.876281, 0.129683, 22.851687], [2.872152, 0.129683, 30.922348], [2.868023, 0.129683, 38.993009], [2.863894, 0.129683, 47.06367], [0.025591, 3.035683, 30.915912], [0.021462, 3.035683, 38.986573], [0.017333, 3.035683, 47.057234]]}, "structure_after_relaxing_A": {"symbols": ["O", "O", "O", "O", "O", "O", "O", "O", "O", "O", "O", "O", "O", "O", "O", "O", "O", "O", "O", "O", "O", "O", "O", "O", "O", "O", "O", "O", "O", "O", "O", "O", "O", "Zr", "Zr", "Zr", "Zr", "Zr", "Zr", "Zr", "Zr", "Zr", "Zr", "Zr", "Pb", "Pb", "Pb", "Pb", "Pb", "Pb", "Pb", "Pb", "Pb", "Pb", "Pb", "O", "O", "O", "O", "O", "O", "O", "O", "O", "O", "O", "O", "O", "O", "O", "O", "O", "O", "O", "O", "O", "O", "O", "O", "O", "O", "O", "O", "O", "O", "O", "O", "O", "O", "O", "O", "O", "O", "O", "Hf", "Hf", "Hf", "Sn", "Sn", "Sn", "Sn", "Sn", "Sn", "Sn", "Hf", "Hf", "Hf", "Sr", "Sr", "Sr", "Sr", "Sr", "Sr", "Sr", "Sr", "Sr", "Sr", "Sr", "Sr", "Sr"], "cell": [[5.812, 0.0, 0.0], [0.0, 5.812, 0.0], [-0.013419, 0.0, 49.078117]], "positions": [[1.329558, 1.568777, 48.769934], [1.228185, 1.675968, 8.020497], [1.230339, 1.672796, 16.319179], [4.134185, 1.230032, 8.596571], [4.137046, 1.231088, 16.891431], [1.563997, 4.453727, 48.774578], [1.677815, 4.581968, 8.020497], [1.667681, 4.570242, 16.34091], [4.583815, 4.136032, 8.596571], [4.589757, 4.129825, 16.897056], [0.282993, -0.155556, 2.084726], [0.392019, 0.052342, 10.385667], [0.362929, 0.136318, 18.694111], [2.609659, 2.763177, 2.057364], [2.513981, 2.958342, 10.385667], [2.520134, 2.802842, 18.696589], [1.279872, 1.611578, 4.446831], [1.228185, 1.675968, 12.750838], [1.265011, 1.639787, 21.090835], [4.11903, 1.198454, 3.915984], [4.134185, 1.230032, 12.174764], [4.122967, 1.21311, 20.52721], [1.620376, 4.513937, 4.451398], [1.677815, 4.581968, 12.750838], [1.686177, 4.582288, 21.055564], [4.587546, 4.108967, 3.918855], [4.583815, 4.136032, 12.174764], [4.587116, 4.130432, 20.496973], [5.409376, 5.706403, 6.236465], [5.419981, 5.759658, 14.539934], [3.299625, 2.808451, 6.22747], [3.298019, 2.853658, 14.539934], [3.271901, 2.816452, 22.838848], [0.023767, 0.034103, -0.000111], [0.0, 0.0, 8.308534], [0.001628, -0.006424, 16.613513], [2.906, 2.906, 8.308534], [2.911389, 2.927179, 16.615126], [0.002893, 0.043534, 4.17138], [-0.0, 0.0, 12.462801], [0.007133, -0.034748, 20.77743], [2.900217, 2.946618, 4.157473], [2.906, 2.906, 12.462801], [2.911706, 2.937922, 20.772946], [2.968181, 6.018126, 2.057061], [2.92498, 5.722324, 10.385667], [2.941045, 5.889868, 18.715505], [5.754457, 3.140121, 2.054959], [5.79302, 2.816324, 10.385667], [5.814842, 2.760409, 18.678631], [2.892367, 0.161833, 6.224271], [2.88702, 0.089676, 14.539934], [0.012099, 3.072107, 6.225245], [0.01898, 2.995676, 14.539934], [0.056551, 2.830811, 22.845243], [1.328685, 1.594209, 24.58715], [1.304726, 1.602019, 32.650261], [1.300148, 1.601806, 40.720423], [4.222314, 1.325047, 25.162756], [4.20272, 1.307829, 33.220136], [4.198522, 1.306103, 41.290052], [4.162678, 1.26498, 0.224789], [1.631363, 4.528757, 24.607463], [1.598959, 4.504171, 32.653455], [1.595712, 4.503726, 40.724647], [4.479138, 4.23905, 25.181959], [4.496952, 4.209981, 33.223329], [4.493962, 4.208495, 41.293443], [4.518845, 4.158813, 0.238561], [0.39281, 0.086372, 26.893512], [0.388816, 0.072925, 34.963665], [0.385737, 0.073117, 43.031858], [2.507025, 2.969898, 26.874542], [2.504798, 2.978925, 34.945256], [2.502241, 2.976676, 43.01516], [1.297719, 1.599906, 29.186486], [1.294655, 1.598171, 37.255466], [1.287823, 1.598195, 45.325005], [4.212472, 1.304177, 28.621404], [4.208661, 1.303981, 36.685592], [4.201756, 1.29694, 44.758024], [1.595417, 4.511349, 29.186219], [1.588888, 4.508019, 37.25866], [1.587845, 4.508373, 45.324086], [4.509719, 4.212041, 28.616483], [4.502894, 4.213829, 36.688785], [4.503188, 4.20838, 44.760423], [5.425816, 5.876387, 22.831329], [5.413135, 5.73717, 30.910503], [5.408733, 5.739075, 38.980586], [5.410135, 5.728595, 47.047874], [3.296287, 2.834818, 30.928752], [3.292752, 2.833075, 38.998995], [3.284746, 2.831555, 47.06875], [-0.005824, -0.03503, 24.867412], [-0.005161, 0.0, 32.936795], [-0.009073, -0.000698, 41.005401], [2.916787, 2.913723, 24.866068], [2.900839, 2.906, 32.936795], [2.897184, 2.904711, 41.007047], [2.897003, 2.920444, 0.006743], [-0.003326, -0.000834, 28.902082], [-0.007225, 0.0, 36.972126], [-0.008724, -0.000785, 45.037307], [2.902605, 2.907766, 28.900636], [2.898775, 2.906, 36.972126], [2.894776, 2.90285, 45.044203], [2.929543, 5.692622, 26.884891], [2.929526, 5.682317, 34.951243], [2.926119, 5.678232, 43.019785], [5.779006, 2.757935, 26.890065], [5.776087, 2.776317, 34.957678], [5.773493, 2.774916, 43.025748], [2.886642, 0.148539, 22.849547], [2.872057, 0.131585, 30.922093], [2.868023, 0.129683, 38.993009], [2.8748, 0.125285, 47.059049], [0.024931, 3.035815, 30.915579], [0.021462, 3.035683, 38.986573], [0.014536, 3.05222, 47.051698]]}}, "run_times": ["r²SCAN relaxation of a strained layer in the DFT code, 4 runs (20 atoms): 39 to 81 s each on 16 vCPUs (Intel Xeon).", "r²SCAN bands and permittivity of a strained layer in the DFT code, 2 runs (20 atoms): 105 to 156 s each on 16 vCPUs (Intel Xeon).", "r²SCAN, HSE06, dielectric-dependent hybrid and spin–orbit levels of a strained layer in the DFT code, 2 runs (20 atoms): 127 to 208 s each on 16 vCPUs (AMD EPYC, Intel Xeon).", "r²SCAN relaxation of the superlattice (120 atoms): 404 s on 16 vCPUs (Intel Xeon)."]}